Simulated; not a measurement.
{"formula": "Ca2MgIr3", "space_group": "P6_3/mmc", "property": "Bader charges", "method": {"name": "r²SCAN, with Bader's analysis of the density", "program": "our DFT code", "known_error": "In our tests on over 100 crystals, our DFT code's and VASP's mean charges of an element differed by 0.01 e in the median, and by about 0.3 e at most, in perchlorates, where our DFT code's match a calculation with all the electrons."}, "notes": ["A Bader charge is not an oxidation state: in a salt it's usually smaller, and in an alloy it also counts how the atoms share the space.", "Our own script averages the atoms' charges, and gives any maximum of the density on a bond between two like atoms of a non-metal or metalloid to those atoms.", "Electrons between the atoms, as in an electride, count as an atom's unless the density has a maximum there.", "The values leave out spin–orbit coupling."], "caution": "The crystal's structure or ground state is in some doubt; see the notes after the results.", "structure": {"cell": {"a": 5.468, "c": 8.57}, "sites": [["Ca", "4f", "1/3", "2/3", 0.0717], ["Mg", "2a", 0, 0, 0], ["Ir", "6h", 0.8277, 0.6554, 0.25]], "relaxed_in": "r²SCAN", "starting_structure": "a calculated one from the Open Quantum Materials Database"}, "values": {"mean_charges_e": {"Ca": 1.34, "Mg": 1.54, "Ir": -1.4}, "mean_basin_volumes_Å3": {"Ca": 12.8, "Mg": 5.8, "Ir": 26.5}}, "ground_state": {"method": "r²SCAN", "program": "our DFT code", "energy_above_hull_meV_per_atom": 29, "magnetic_order": "ferromagnetic", "kind_of_order_is_decided_in_this_method": false}, "notes_on_the_results": {"notes": ["The remaining notes are on the crystal's structure and ground state.", "The magnetic order is undecided, since the lowest states are too close to rank with confidence. DFT often gives a metal weak moments that the real one lacks, so this one's may not be real.", "The moments vanish in a run with spin–orbit coupling, so the magnetic order that is given may exist only without it."]}, "run_times": {"this_property": ["Our DFT code, r²SCAN single point with Bader charges (12 atoms, 486 k-points, spin-polarised): 27 s on 16 vCPUs (AMD EPYC)."]}}